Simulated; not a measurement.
{"fragment": "CH3NCH", "formula": "C2H4N", "face": "CoSi₂(111)", "about": "Part of a network of reactions for the thermal atomic layer deposition of CoSi2 on itself. The slab was cut from the crystal at rev-vdW-DF2's lattice (a = 5.349 Å), and is 10.7 Å thick, with its lowest 50% of atoms held and Si outermost. In rev-vdW-DF2 it had the lowest surface energy of 18 endings of 9 low-index faces that aren't polar, each in its smallest cell, at chemical potentials midway between those of the film's equilibria with its two neighbouring solids. In rev-vdW-DF2's tests of this slab with Cl, CO and an adatom, a finer k-mesh than the energies' moved an energy of adsorption by up to 0.02 eV (1.6%), a wider cell (where the site was the same) by 0.01 eV (1.2%), and more held layers by 0.09 eV (7.5%), where the percentages are of those energies' mean size.", "method": "Plane-wave PAW DFT. rev-vdW-DF2 made the structures and vibrations, from starts that learned potentials proposed, and r²SCAN+rVV10, optB88-vdW and RPBE are single points on those structures. optB88-vdW is close kin to rev-vdW-DF2, so their agreement shows little, and RPBE has no dispersion, so it binds large fragments too weakly. A star marks what is adsorbed. Each fragment is alone in its cell on a clean face, where a film that grows is crowded and rough. Energies are electronic, with no zero-point energy unless they say so. The slab is Co36Si72, with its lowest 54 atoms held, in a cell of 1.12 nm² by 27.5 Å, with a dipole correction. Its k-mesh is 2×2 shifted for structures and 3×3 shifted for energies, which are extrapolated from a Gaussian smearing of 0.2 eV. Each energy had a search for lower electronic states. rev-vdW-DF2's also tested for a magnet, and the other methods have spin only where it found one. Free molecules and solids were relaxed in rev-vdW-DF2 too, in cells and meshes of their own, and each method has one cutoff for them and the slab. Atoms count as bonded within 1.22 times the sum of their covalent radii plus 0.1 Å, and hollows of different stacking aren't told apart. Wavenumbers are with the slab held still, so by the reduced mass the stretch of a bond to one of its atoms is too low, by up to about half where that atom is much the lighter.", "search": "The learned potential PET-MAD relaxed 112 starts, which were made by docking it at random sites. It then tried 64 changes to the lowest. Another learned potential relaxed 144 more starts. DFT relaxed 2 of the proposed structures.", "known_errors": ["Against 9 binding energies of H, O and small molecules on Ru, Rh and Ir, derived from measurements, the mean absolute error was 0.33 eV (29% of the mean size) in rev-vdW-DF2, 0.49 (43%) in r²SCAN+rVV10, 0.33 (29%) in optB88-vdW and 0.29 (25%) in RPBE. In rev-vdW-DF2, all of them were too strong. RPBE's error is mostly that of NH₃ and two alkanes, which it binds too weakly or not at all. In rev-vdW-DF2, 7 differences between them of over 0.2 eV (0.61 on average) were 25% off, and 100% had the right sign. So rev-vdW-DF2 missed our pass mark (0.2 eV and 25%, with differences under 50% off and 85% right in sign). Trends between faces are barely tested. No measured case had a halogen, a precursor or a large ligand, or was on Mo or a compound.", "A random 75 early fragments were searched again, about three times as hard and from another seed. In rev-vdW-DF2 that found a state over 0.1 eV lower (3% of a mean formation energy) in 6 of them, by at most 0.8 eV. The larger ones among them had had about 50 to 65 starts on PET-MAD, where later ones have 112."], "formation_energy_eV": {"reaction": "2 CH4(g) + NH3(g) → CH3NCH* + 3.5 H2(g)", "rev-vdW-DF2": 1.89, "r²SCAN+rVV10": 2.04, "optB88-vdW": 1.88, "RPBE": 2.81, "range": "0.93 eV, 43% of their mean size (0.16 eV without RPBE)", "signs": "agree"}, "in_rev-vdW-DF2": {"bonded": "C to 1 Co; N to 1 Si", "bonds_to_the_slab_Å": {"C1–Co(s)": [1.91], "N3–Si(s)": [1.83]}, "own_bonds_Å": {"C1–H2": 1.11, "C1–N3": 1.32, "N3–C4": 1.46, "C4–H5": 1.1, "C4–H6": 1.1, "C4–H7": 1.1}, "bader_charge_e": -0.64, "bader_charges_e": {"C1": 0.32, "H2": 0.04, "N3": -1.44, "C4": 0.33, "H5": 0.03, "H6": 0.04, "H7": 0.04}, "work_function_eV": {"clean": 5.15, "with_it": 4.32}, "d_band_centre_of_the_bonded_atoms_when_clean_eV": -1.26, "largest_move_of_a_slab_atom_Å": 0.15, "poses_and_their_eV_above_it_on_the_structures_mesh": [["C to 1 Co; N to 1 Si", 0.0], ["C to 1 Co and 1 Si; N to 1 Co and 1 Si", 0.09]], "structure_Å": "C1 0.00 0.00 1.34; H2 0.00 -0.72 2.19; N3 0.00 1.28 1.67; C4 0.02 1.84 3.01; H5 0.02 1.03 3.75; H6 0.91 2.47 3.14; H7 -0.87 2.47 3.16; Co(s) 0.00 -0.30 -0.54; Si(s) 0.00 2.03 0.01"}, "run_times": ["a search for a fragment's poses with the learned potential PET-MAD (115 atoms): 740 s on 16 vCPUs (AMD EPYC).", "relaxations with a learned potential, and not DFT (115 atoms): 22 s on one shared H100.", "rev-vdW-DF2 relaxation of a slab, 3 runs (108 to 115 atoms): 32 to 250 s each on 16 vCPUs (AMD EPYC).", "rev-vdW-DF2 single point on a slab, with a search for lower electronic states, 4 runs (108 to 115 atoms): 19 to 432 s each on 16 vCPUs (AMD EPYC).", "r²SCAN+rVV10 single point on a slab, with a search for lower electronic states, 2 runs (108 to 115 atoms): 115 to 237 s each on 16 vCPUs (AMD EPYC).", "optB88-vdW single point on a slab, with a search for lower electronic states, 2 runs (108 to 115 atoms): 45 to 94 s each on 16 vCPUs (AMD EPYC).", "RPBE single point on a slab, with a search for lower electronic states, 2 runs (108 to 115 atoms): 34 to 72 s each on 16 vCPUs (AMD EPYC).", "rev-vdW-DF2 force constants of an adsorbate by finite differences in the DFT code, 2 runs (115 atoms): 395 to 653 s each on 16 vCPUs (AMD EPYC)."]}